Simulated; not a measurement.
{"formula": "NiAu2GaO4", "space_group": "P-3m1", "property": "altermagnetism and spin splitting", "method": {"name": "r²SCAN+U (U = 2.4 eV on Ni)", "program": "dft", "known_error": "Its classing of a given order agreed with a second analysis for all 137 antiferromagnets in our tests, so it is as sure as the calculated order and structure."}, "notes": ["The values leave out spin–orbit coupling.", "The remaining notes are on the crystal's structure and ground state.", "r²SCAN+U can choose the wrong magnetic order, or give one to a crystal that really has none."], "caution": "The crystal's structure or ground state is in some doubt; see the notes after the results.", "structure": {"cell": {"a": 2.99, "c": 12.189}, "sites": [["Ni", "1a", 0, 0, 0], ["Au", "2d", "1/3", "2/3", 0.2463], ["Ga", "1b", 0, 0, 0.5], ["O", "2d", "1/3", "2/3", 0.0827], ["O", "2d", "1/3", "2/3", 0.4184]], "relaxed_in": "r²SCAN+U (U = 2.4 eV on Ni)", "starting_structure": "a calculated one from the Open Quantum Materials Database"}, "values": {"is_altermagnet": false, "largest_spin_moment_within_a_sphere_μB": 1.45}, "ground_state": {"method": "r²SCAN+U", "program": "dft", "energy_above_hull_meV_per_atom": 3, "magnetic_order": "antiferromagnetic"}, "notes_on_the_results": {"notes": ["In the calculated order, spins are opposed in 2/3 of the Ni–Ni pairs at 2.99 Å. The real crystal's pattern can be another.", "It isn't an altermagnet, since a translation takes one spin's atoms to the other's, which makes the two spins' bands the same at every k-point. None of the orders that were searched is one.", "The remaining notes are on the crystal's structure and ground state.", "In its magnetic order, a distortion strains the crystal by up to 0.7% and shifts atoms by up to 0.03 Å, which is averaged out in the structure that is given.", "The crystal comes out as a metal with its U, which suits insulators: a U favours moments, and an order of charges or orbitals that would open a gap can be missed."]}}